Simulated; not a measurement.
{"formula": "ScAuGaAl", "space_group": "Pmmm", "property": "Mössbauer parameters", "of": {"nucleus": "197Au"}, "method": {"name": "r²SCAN", "program": "dft", "known_error": "Those of linear gold(I) were 11 to 38% too small, and those of square-planar gold(III) up to 1.9 mm/s off, most of all where the measured one is near zero."}, "notes": ["Spin–orbit coupling is left out, which can move the gradients at and beside Au. In our tests it moved some heavy elements' by next to nothing, and Bi's in Bi₂Se₃ by over half.", "The line was fitted to shifts from −1.47 to +2.45 mm/s, so one outside that range may be further off."], "structure": {"cell": {"a": 4.006, "b": 4.098, "c": 4.196}, "sites": [["Sc", "1a", 0, 0, 0], ["Au", "1d", 0.5, 0, 0.5], ["Ga", "1f", 0.5, 0.5, 0], ["Al", "1g", 0, 0.5, 0.5]], "relaxed_in": "r²SCAN", "starting_structure": "a calculated one from the Alexandria database"}, "values": {"sites": {"Au": {"isomer_shift_mm_per_s": null, "quadrupole_splitting_mm_per_s": -0.63, "Vzz_1e21_V_per_m2": -5.83, "asymmetry": 0.39, "Vzz_axis": "along a"}}}, "ground_state": {"method": "r²SCAN", "program": "dft", "energy_above_hull_meV_per_atom": 106, "magnetic_order": "none"}, "notes_on_the_results": {"notes": ["The parameters are for atoms at rest. Velocities are for the γ ray of 77.3 keV. The splitting has the sign of eQVzz, for the ground level's tabulated quadrupole moment Q of +547 mb (Stone, IAEA, INDC(NDS)-0833, 2021).", "At Au the isomer shift comes out as +4.34 mm/s.", "By Löwdin's projections in the DFT code, Au's d orbitals hold 9.54 electrons, and dxy + dx²−y² − (dxz + dyz)/2 − dz² is +0.02, with z along the axis of Vzz. These counts move charge from anions to cations, so they compare only between sites with like neighbours, and to about 0.03 electron. A positive imbalance makes Vzz more positive, but uneven p orbitals, which aren't counted, often outweigh it.", "The isomer shift is against a source in Pt, from the density at the nucleus by a straight line that is fitted to the measured shifts of 12 sites. It misses those by nearly a fifth of their range, so the shift isn't given as a value."]}, "run_times": {"this_property": ["r²SCAN single point with electric field gradients (4 atoms, 14,440 k-points): 2.6 min on 4 vCPUs (Intel Xeon).", "r²SCAN single point with electric field gradients on a coarser k-mesh as a check (4 atoms, 5,488 k-points): 36 s on 4 vCPUs (Intel Xeon).", "r²SCAN single point (4 atoms, 3,120 k-points): 27 s on 4 vCPUs (AMD EPYC).", "Together these used 14 vCPU-minutes."]}}